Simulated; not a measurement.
{"property": "core-level binding energies and their shifts (XPS)", "surface": "hydroxylated rutile SnO₂(110), with 4.7 terminal OH and 4.7 bridging OH per nm²", "species": "What this step leaves on the surface.", "step": "Co-reactant's ligand exchange, on hydroxylated rutile SnO₂(110), with 4.7 terminal OH and 4.7 bridging OH per nm²: first GaMe₃ binds at O–H and loses Me as CH₄; and in this step H₂O replaces the grafted group's Me with OH, releasing CH₄", "equation": "O–GaMe₂* + H₂O → O–GaMe(OH)* + CH₄", "notation": "A star marks what is bound to the surface. The atoms before a grafted atom count the surface's hydrogens that its ligands have taken, and it may be bonded to more. Me is methyl.", "molecules": ["GaMe₃, trimethylgallium (TMGa)", "H₂O, water", "CH₄, methane"], "structure_from": "r²SCAN+rVV10 in our DFT code relaxed it, after a search with a learned potential. In that functional the step's energy is -1.37 eV, where a negative one is downhill. That doesn't show that the step occurs, and the product may have lower forms.", "series": ["Core levels after a step on several surfaces: first GaMe₃ binds at X–H and loses Me as CH₄; and in this step H₂O replaces the grafted group's Me with OH, releasing CH₄, changing the surface", "Core levels after a step on hydroxylated rutile SnO₂(110), with 4.7 terminal OH and 4.7 bridging OH per nm²: first MMe₃ binds at O–H and loses Me as CH₄; and in this step H₂O replaces the grafted group's Me with OH, releasing CH₄, changing the central atom M", "Core levels after a step on hydroxylated rutile SnO₂(110), with 4.7 terminal OH and 4.7 bridging OH per nm²: first GaL₃ binds at O–H and loses L as HL; and in this step H₂O replaces the grafted group's L with OH, releasing HL, changing the ligand L"], "slab": "The slab was cut from the bulk crystal, with 4 trilayers, of which the lowest 2 are held. Water was split on it, at places that were sought with the learned potential PET-MAD and ranked in r²SCAN+rVV10. Its back has the same ending, which is held too. Here its cell has 109 O, 48 Sn, 27 H, Ga and C in all, on 1.29 nm², which makes 0.78 of the added species per nm². Binding on this face changes with the number of layers. On the bare slab, split water is bound about 0.1 eV (6%) more weakly than with five or six.", "definition": "A binding energy is the energy that takes one electron out of that atom's core shell, with the other electrons relaxed and the nuclei held, as in the main line of an X-ray photoelectron spectrum (XPS). It counts from the clean face's vacuum level, with the substrate's own lines held where they are on the clean face, as spectra are aligned in practice. A measured spectrum counts from the sample's Fermi level, and so lies several eV lower, so it's the distances between the lines here, the substrate's included, that compare with one. A shift is this line less the other, so that a positive one is a higher binding energy. Its initial-state part is the change in the depth of the shell's Kohn–Sham level without a hole, and its final-state part is the rest, which is negative where the hole is better screened. Satellites, multiplets and vibrations are left out.", "method": "Plane-wave PAW DFT in VASP 6.6.1, in r²SCAN, HSE06 and PBEsol, all on that one structure, with a cutoff of 450 eV, real-space projectors, Gaussian smearing of 0.05 eV, the Γ point, and the Coulomb kernel cut off across the vacuum. The PAW files are O, Sn_d, H, Ga_d and C. Each energy is the difference of two self-consistent total energies, with and without the hole (ΔSCF). The hole is spherical and has no spin, and the rest of the core is frozen. The runs have no spin. The electron leaves the slab. Our own classical correction turns the thin slab, with a hole in every cell, into a thick solid with one hole. It treats the hole as a charge in a layered dielectric (after Komsa and Pasquarello, Phys. Rev. Lett. 110, 095505, 2013), whose permittivity is the slab's own answer to a field in r²SCAN. With a hole the bands' fillings are held, with few or no empty bands, so VASP's warnings of too few bands and of their order are expected. The energy is minimised until a step gains under 3 meV, or for at most 16 steps (twice, if those still gain over 30), in PBEsol from the ground state's orbitals, and then in each other functional from the last one's. That aims at the state which grows out of the ground state, though where the hole pulls an empty level down, electrons can drift into it. Charges are Bader's, from critic2, and count the hole's own. They're only a rough guide to a shift, since a hole makes its atom's basin swell, and the border between two atoms of one element moves easily. So a species' gain of Bader electrons overstates what the hole draws from the slab, most of all where its atom is bonded to the surface. A bond here is a distance within about 0.4 Å of the sum of two covalent radii.", "scale": "The calculation gives only differences, so each functional is made to match one measured line of each element, which no shift depends on: Ga 2p3/2 at 1116.4 eV from the Fermi level in gallium (as given by the X-Ray Data Booklet), with HSE06 made to match r²SCAN on GaMe3 gas instead; O 1s at 539.9 eV in H2O gas (as given by Ozaki et al., 2016); C 1s at 290.84 eV in CH4 gas (as given by Wang and Chong, 2025); Sn 3d5/2 at 484.9 eV from the Fermi level in white tin (as given by the X-Ray Data Booklet), with HSE06 made to match r²SCAN on SnMe4 gas instead. ", "known_errors": "Our lab check was on OH, water and small molecules on oxides, half of them on TiO₂. r²SCAN missed 14 measured shifts between two lines of one element in one sample by 0.30 eV on average, or 11% of their mean size (HSE06 by 0.31 eV and PBEsol by 0.29 eV), and by 1.1 at most, and had the right sign in 14 of the 14 of 0.2 eV or more. It missed 4 distances between lines of unlike elements by 0.34 eV on average, or 0.16% (HSE06 by 0.26 eV and PBEsol by 0.53 eV), and by 0.5 at most. That met our own marks. It had no case like this one, with such a species on this sort of substrate, so these values' errors may be larger. The scale of Ga and Sn is set in a metallic crystal, and carries over to other materials less well. On such scales r²SCAN's binding energies of gases were off from measurements by -0.1 to +0.1 eV for Sn, -1.2 to -0.3 eV for Ti, -1.1 to -0.3 eV for Cr, +0.3 to +0.4 eV for Fe and +0.2 to +0.9 eV for Co (at most 0.3%), and no other element was tested. A distance between such a line and another element's has that error too, and shifts between like compounds should be surer. On the molecules by which we chose the PAW files, r²SCAN's shifts differed on average from those of all-electron PySCF, whose whole core relaxes, by 0.04 eV for Ga (2%; 4 molecules; 0.29 eV in the final-state part alone), 0.03 eV for O (2%; 8 molecules; 0.05 eV in the final-state part alone), 0.05 eV for C (1%; 10 molecules; 0.03 eV in the final-state part alone) and 0.03 eV for Sn (1%; 5 molecules; 0.17 eV in the final-state part alone). In tests on a few insulators and semiconductors, a line moved by 0.03 eV on average and 0.16 at most with the holes twice as far apart, at the same coverage (21 holes, in PBEsol); by 0.03 eV on average and 0.10 at most with a thicker slab (9 holes, in PBEsol); by 0.01 eV on average and 0.08 at most with a finer k-mesh (15 holes, in PBEsol); by 0.03 eV on average and 0.13 at most with a cutoff of 600 eV and exact projectors (9 holes, in r²SCAN). Between our thin slabs of one compound, the distance of the substrate's own lines from each other varies by up to about 0.4 eV (0.7 in SrTiO₃). No shift of a surface species from a free molecule was checked against measurements, and such a one also has the error of the face's vacuum level. The lines are for this coverage, and include the field of the species in the other cells. In three PBEsol tests outside metals, a quarter of the coverage moved a line by 0.14 to 0.37 eV, or 14 to 27% of the species' change to the vacuum level. A line also depends on its structure: bonds 0.02 Å shorter moved one molecule's Hf 4f by 0.22 eV.", "substrate": {"about": "Its own lines are of a hole on one atom near the clean slab's middle, which is only 7 Å under its outermost atoms, moved by their initial-state shifts to the mean of that element's atoms there.", "binding_energy_eV": {"Sn 3d5/2": {"r²SCAN": 492.1, "HSE06": 492.29, "PBEsol": 491.76}, "O 1s": {"r²SCAN": 536.0, "HSE06": 536.03, "PBEsol": 535.94}}, "electronic_permittivity_in_the_slab's_middle_in_r²SCAN": 3.9, "change_of_the_vacuum_level_from_the_clean_face's_in_r²SCAN_eV": -0.16}, "lines": [{"line": "Ga 2p3/2", "atom": "Ga1", "which_is": "Ga in CH4GaO, bonded to O and C, and to 2 O of the surface", "atoms_like_it_with_itself": 1, "bond_lengths_ang": {"O": [1.84], "C": [1.94], "surface O": [1.91, 1.95]}, "height_over_the_clean_face's_outermost_heavy_atom_ang": 0.9, "binding_energy_eV": {"r²SCAN": 1122.87, "HSE06": 1122.97, "PBEsol": 1122.65}, "shifts": [{"from": "free GaMe3's Ga bonded to 3 C", "eV": {"r²SCAN": -0.29, "HSE06": -0.19, "PBEsol": -0.42}, "initial-state_part_in_r²SCAN_eV": 0.47, "final-state_part_in_r²SCAN_eV": -0.76}], "in_r²SCAN": {"bader_charge_without_and_with_the_hole_e": [1.68, 2.04], "species'_gain_of_bader_electrons_with_the_hole": 0.31, "correction_for_the_hole's_images_already_included_eV": 3.23}}, {"line": "O 1s", "atom": "O2", "which_is": "O in CH4GaO, bonded to H and Ga", "atoms_like_it_with_itself": 1, "bond_lengths_ang": {"H": [0.99], "Ga": [1.84]}, "hydrogen_bonds": ["accepted from O, 1.35 Å from the H", "donated to O, 1.69 Å from the H"], "height_over_the_clean_face's_outermost_heavy_atom_ang": 1.1, "binding_energy_eV": {"r²SCAN": 536.63, "HSE06": 536.62, "PBEsol": 536.61}, "shifts": [{"from": "the substrate's own line", "eV": {"r²SCAN": 0.63, "HSE06": 0.58, "PBEsol": 0.66}, "initial-state_part_in_r²SCAN_eV": -0.58, "final-state_part_in_r²SCAN_eV": 1.21}, {"from": "free H2O's O bonded to 2 H", "eV": {"r²SCAN": -3.27, "HSE06": -3.28, "PBEsol": -3.29}, "initial-state_part_in_r²SCAN_eV": -0.13, "final-state_part_in_r²SCAN_eV": -3.14}], "in_r²SCAN": {"bader_charge_without_and_with_the_hole_e": [-1.32, -0.8], "species'_gain_of_bader_electrons_with_the_hole": 0.26, "correction_for_the_hole's_images_already_included_eV": 3.2}}, {"line": "C 1s", "atom": "C3", "which_is": "C in CH4GaO, bonded to 3 H and Ga", "atoms_like_it_with_itself": 1, "bond_lengths_ang": {"H": [1.09, 1.09, 1.09], "Ga": [1.94]}, "height_over_the_clean_face's_outermost_heavy_atom_ang": 2.3, "binding_energy_eV": {"r²SCAN": 289.34, "HSE06": 289.38, "PBEsol": 289.36}, "shifts": [{"from": "free GaMe3's C bonded to 3 H and Ga", "eV": {"r²SCAN": -0.23, "HSE06": -0.22, "PBEsol": -0.32}, "initial-state_part_in_r²SCAN_eV": 0.71, "final-state_part_in_r²SCAN_eV": -0.94}], "in_r²SCAN": {"bader_charge_without_and_with_the_hole_e": [-0.4, -1.23], "species'_gain_of_bader_electrons_with_the_hole": 0.18, "correction_for_the_hole's_images_already_included_eV": 3.45}}, {"line": "O 1s", "atom": "O4", "which_is": "surface O bonded to H and Sn, and to Ga of the species", "atoms_like_it_with_itself": 1, "bond_lengths_ang": {"H": [0.98], "Sn": [2.1], "species Ga": [1.95]}, "hydrogen_bonds": ["donated to O, 2.02 Å from the H"], "height_over_the_clean_face's_outermost_heavy_atom_ang": 0.1, "binding_energy_eV": {"r²SCAN": 537.5, "HSE06": 537.52, "PBEsol": 537.37}, "shifts": [{"from": "the substrate's own line", "eV": {"r²SCAN": 1.5, "HSE06": 1.48, "PBEsol": 1.43}, "initial-state_part_in_r²SCAN_eV": 0.5, "final-state_part_in_r²SCAN_eV": 1.0}], "in_r²SCAN": {"bader_charge_without_and_with_the_hole_e": [-1.32, -0.84], "correction_for_the_hole's_images_already_included_eV": 3.09}}, {"line": "O 1s", "atom": "O5", "which_is": "surface O bonded to 2 Sn, and to Ga of the species", "atoms_like_it_with_itself": 1, "bond_lengths_ang": {"Sn": [2.06, 2.07], "species Ga": [1.91]}, "height_over_the_clean_face's_outermost_heavy_atom_ang": -0.7, "binding_energy_eV": {"r²SCAN": 536.2, "HSE06": 536.21, "PBEsol": 536.18}, "shifts": [{"from": "the substrate's own line", "eV": {"r²SCAN": 0.19, "HSE06": 0.18, "PBEsol": 0.24}, "initial-state_part_in_r²SCAN_eV": 0.0, "final-state_part_in_r²SCAN_eV": 0.19}], "in_r²SCAN": {"bader_charge_without_and_with_the_hole_e": [-1.29, -0.79], "correction_for_the_hole's_images_already_included_eV": 3.0}}], "agreement_of_the_functionals": {"shifts_whose_sign_they_agree_on": 6, "shifts_whose_sign_they_disagree_on": 0, "their_mean_span": "0.09 eV, or 9% of the shifts' mean size"}, "clean_face's_top_atoms'_binding_energies_in_r²SCAN_eV": ["O bonded to H and Sn, 0.0 Å deep: 536.67", "O bonded to H and 2 Sn, 0.7 Å deep: 537.29", "O bonded to 3 Sn, 1.8 Å deep: 536.32", "O bonded to 3 Sn, 2.2 Å deep: 536.01", "O bonded to 3 Sn, 3.3 Å deep: 536.24"], "structure": {"about": "In Å, with z along the outward normal. The atoms with lines are numbered, and the rest of the species and the slab's nearest atoms follow.", "cell_ang": [[11.709, 0.0, 0.0], [4.018, 10.997, 0.0], [0.0, 0.0, 28.0]], "atoms": ["Ga1 0.00 0.00 0.00", "O2 1.51 1.04 0.22", "C3 -1.24 -0.35 1.44", "O4 0.70 -1.66 -0.75", "O5 -0.80 0.81 -1.53", "H -0.99 -1.27 1.96", "H -2.26 -0.44 1.05", "H -1.21 0.47 2.16", "H 2.34 0.53 0.02", "H 0.05 -2.36 -0.53", "H 1.71 2.05 -0.66", "O 3.78 0.06 -0.75", "Sn -2.17 0.00 -2.85", "Sn 0.41 1.83 -2.86", "Sn 1.04 -1.85 -2.81", "H 4.10 -0.78 -0.42", "O 1.71 2.72 -1.53", "H -2.88 -1.80 -1.09", "O -0.92 0.97 -4.16", "O -1.01 -1.69 -3.01", "O 1.62 0.12 -2.85", "O -3.41 -1.07 -1.50", "O -1.76 -3.19 -0.84", "O 0.49 -3.85 -2.67", "O -3.37 1.65 -2.67", "O -0.77 3.51 -2.71", "O 3.09 -2.05 -2.67", "Sn 3.68 -0.04 -2.77", "H 5.48 1.60 -0.43"]}, "run_times": ["the ground state of a slab in VASP, in PBEsol and then r²SCAN and then HSE06, with its answer to a field (186 atoms): 5,828 s on 16 vCPUs (Intel Xeon).", "a core hole of a slab in VASP, in PBEsol and then r²SCAN and then HSE06, 5 runs (186 atoms): 2,811 to 3,962 s each on 16 vCPUs (AMD EPYC, Intel Xeon)."]}